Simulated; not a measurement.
{"formula": "PtAu2Sn2Bi2", "space_group": "C2/m", "property": "relaxed structure and formation energy", "method": {"name": "r²SCAN", "program": "dft", "known_error": "On compounds other than oxides and halides in our tests, it missed measured formation enthalpies by 0.06 eV per atom and volumes by 1.6% on average. Its competing phases and elements may have used any of our builds. Put on one zero, their energies agreed within 0.13 meV per atom in nine of ten, but about one magnetic run in fifty ended in another state."}, "notes": ["The values with spin–orbit coupling rest on a further run, with no atom moved. All the others leave it out. In our tests on four compounds of Pb, formation energies lay 0.12 eV per atom below measured enthalpies on average without the coupling, and 0.03 below with it.", "The hull is built from a list of measured and predicted phases of these elements, in the same method. Most of those were relaxed by a learned potential and then loosely by DFT, which in a few left the potential's cell as it was.", "In our tests the cohesive energies of 22 transition metals missed by 0.4 eV per atom on average, and a compound carries its elements' errors in proportion.", "Without spin–orbit coupling, which lowers free atoms of Tl, Pb, Bi and Po, the cohesive energy is too high.", "The states at the Fermi level are averaged over about 0.1 eV.", "Our list of phases has no other structure of this formula, so none was compared.", "r²SCAN puts grey tin, the reference for Sn, about 0.1 eV per atom too far below white tin, the metal (against the real difference in Mehl et al., arXiv:2010.07168). So a metal's formation energy can be about 0.1 eV too high for each Sn atom, as our fit to measured intermetallics also finds, with a wide scatter. That changes its energy above the hull only where elemental Sn is a competing phase."], "values": {"formation_energy_eV_per_atom": -0.139, "energy_above_hull_meV_per_atom": 77, "cohesive_energy_eV_per_atom": 3.51, "band_gap_eV": 0.0, "states_at_fermi_level_per_eV_per_atom": 0.35, "unenhanced_sommerfeld_coefficient_mJ_per_K2_per_mol_of_atoms": 0.82, "density_g_per_cm3": 12.1, "volume_Å3_per_atom": 24.39, "magnetic_order": "none", "formation_energy_with_spin_orbit_eV_per_atom": -0.114, "band_gap_with_spin_orbit_eV": 0.0, "states_at_fermi_level_with_spin_orbit_per_eV_per_atom": 0.35, "dimensions_of_bonding": 3, "is_polar": false, "nearest_neighbours_Å": {"Pt–Sn": 2.71, "Pt–Bi": 2.77, "Au–Sn": 2.84}, "neighbours": {"Pt": "4 Sn at 2.71 Å and 2 Bi at 2.77 Å", "Au": "3 Sn (2 at 2.84 and 1 at 2.85 Å), 1 Au at 2.89 Å and 2 Bi at 2.90 Å", "Sn": "2 Pt at 2.71 Å, 3 Au (2 at 2.84 and 1 at 2.85 Å), 1 Sn at 3.46 Å and 1 Bi at 3.57 Å", "Bi": "1 Pt at 2.77 Å, 2 Au at 2.90 Å, 2 Bi at 3.39 Å and 1 Sn at 3.57 Å"}, "shortest_distances_of_other_pairs_Å": {"Pt–Au": 3.59}, "lowest_mixture_of_other_formulas": [{"formula": "Au2SnBi", "space_group": "Pmmn", "share_of_atoms": 0.571, "formation_energy_eV_per_atom": -0.075, "structure_is_from": "Alexandria"}, {"formula": "PtSn", "space_group": "P6_3/mmc", "share_of_atoms": 0.286, "formation_energy_eV_per_atom": -0.607, "structure_is_from": "the Materials Project"}, {"formula": "Bi", "share_of_atoms": 0.143}], "energy_above_that_mixture_meV_per_atom": 77}, "structure": {"cell": {"a": 12.512, "b": 4.184, "c": 8.769, "beta": 131.95}, "sites": [["Pt", "2a", 0, 0, 0], ["Au", "4i", 0.1154, 0, 0.7199], ["Sn", "4i", 0.4104, 0, 0.0873], ["Bi", "4i", 0.2787, 0, 0.3783]], "relaxed_in": "r²SCAN", "before_relaxation": {"source": "a calculated one from the Alexandria database", "space_group": "P-1", "cell": {"a": 3.982, "b": 6.846, "c": 6.928, "alpha": 86.57, "beta": 74.18, "gamma": 73.44}, "sites": [["Pt", "1a", 0, 0, 0], ["Au", "2i", 0.1129, 0.4968, 0.2877], ["Sn", "2i", 0.4031, 0.2709, 0.9189], ["Bi", "2i", 0.2766, 0.8253, 0.6116]]}}, "notes_on_the_results": {"notes": ["DFT reaches this structure both by itself and after a learned potential has taken the relaxation's first steps. No distortion of lower symmetry was looked for, except any that an order of spins or orbitals brings, so the crystal may be unstable against one.", "The crystal's relaxation began in space group P-1 with 7 atoms in the primitive cell, and ended within 0.03 Å of the higher symmetry of space group C2/m.", "The formation energy is relative to fcc Pt, fcc Au, grey Sn and rhombohedral Bi.", "No lower state came from starting with parallel spins."]}, "run_times": {"relaxation_and_ground_state": ["The learned potential PET-MAD, first guess at the structure, which DFT may not use (7 atoms): 11 s on 4 vCPUs (AMD EPYC).", "r²SCAN single point, 3 runs (7 atoms): from 16 s (224 k-points, light settings) to 18 s (72 k-points, spin-polarised) on 4 vCPUs (AMD EPYC), summing to 52 s.", "r²SCAN single point, 2 runs (7 atoms, 224 k-points, spin-polarised, light settings): 9 to 12 s each on 16 vCPUs (AMD EPYC).", "r²SCAN relaxation, 5 runs (7 atoms): from 13 s (96 k-points, 7 steps) to 30 s (540 k-points, 7 steps) on 16 vCPUs (AMD EPYC), summing to 2.0 min.", "r²SCAN single point with band energies (7 atoms, 300 k-points, bands at 658 k-points): 21 s on 16 vCPUs (AMD EPYC).", "r²SCAN single point with density of states (7 atoms, 126 k-points, 1,008-point k-mesh for the density of states): 12 s on 16 vCPUs (AMD EPYC).", "r²SCAN+SOC single point with density of states (7 atoms, 126 k-points, 1,008-point k-mesh for the density of states): 48 s on 16 vCPUs (AMD EPYC).", "Together these used 64 vCPU-minutes."]}}